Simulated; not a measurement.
{"formula": "BaGeF6", "space_group": "R-3m", "property": "electric field gradients and quadrupole couplings", "method": {"name": "r²SCAN", "program": "dft", "known_error": "In our tests on 74 crystals, 83 quadrupole couplings of various elements lay typically 10% from the measured ones, and within 25% four times in five, though small ones can be far off."}, "notes": ["The gradients are for atoms at rest. Vzz is the tensor's principal value of largest size. A coupling is the size of eQVzz/h, for the isotope's tabulated quadrupole moment Q (Stone, IAEA, INDC(NDS)-0833, 2021).", "The remaining notes are on the crystal's structure and ground state.", "The gap of a halide in r²SCAN is typically 25 to 35% too narrow, by our tests."], "values": {"sites": {"Ba": {"Vzz_1e21_V_per_m2": 2.68, "asymmetry": 0.0, "Vzz_axis": "along c", "isotope": "137Ba", "quadrupole_coupling_size_MHz": 15.3, "highest_NQR_line_MHz": 7.66}, "Ge": {"Vzz_1e21_V_per_m2": -1.09, "asymmetry": 0.0, "isotope": "73Ge", "quadrupole_coupling_size_MHz": 5.19, "highest_NQR_line_MHz": 0.865}, "F": {"Vzz_1e21_V_per_m2": 13.4, "asymmetry": 0.27}}}, "structure": {"cell": {"a": 7.341, "c": 7.108}, "sites": [["Ba", "3a", 0, 0, 0], ["Ge", "3b", 0, 0, 0.5], ["F", "18h", 0.1137, 0.8863, 0.6515]], "relaxed_in": "r²SCAN", "starting_structure": "a measured one from the Crystallography Open Database"}, "ground_state": {"method": "r²SCAN", "program": "dft", "energy_above_hull_meV_per_atom": 0, "magnetic_order": "none"}, "run_times": {"this_property": ["r²SCAN single point with electric field gradients (8 atoms, 325 k-points): 3 s on 4 vCPUs (AMD EPYC)."]}}